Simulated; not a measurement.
{"formula": "Ni5AlTe2", "space_group": "I4/mmm", "property": "magnetic moments under pressure", "method": {"name": "r²SCAN+rVV10, from cells of slightly less and more volume with the shape and atoms relaxed, at 0 K", "program": "dft", "known_error": "In our tests of r²SCAN on three strongly magnetic metals, the net moment's fall with pressure was within 12% of the measured one in two of them, but three times too small in YFe₂, and in 29 crystals whose d ln m/d ln V was 1 or more, another meta-GGA found no magnetic order in half, and typically differed by a factor of two in the rest."}, "notes": ["Its molecules, chains or layers are only weakly bound to one another, so the modulus, and any slope per GPa, is rough.", "The values leave out spin–orbit coupling."], "caution": "The crystal's structure or ground state is in some doubt; see the notes after the results.", "structure": {"cell": {"a": 3.625, "c": 19.541}, "sites": [["Ni", "2a", 0, 0, 0], ["Ni", "8g", 0, 0.5, 0.0859], ["Al", "2b", 0, 0, 0.5], ["Te", "4e", 0, 0, 0.1725]], "relaxed_in": "r²SCAN+rVV10", "starting_structure": "a guess, made by putting other elements into another crystal's structure, and relaxing or resizing it with learned potentials"}, "values": {"log_moment_slope_with_log_volume": 4.51, "hydrostatic_bulk_modulus_GPa": 45.5}, "ground_state": {"method": "r²SCAN+rVV10", "program": "dft", "energy_above_hull_meV_per_atom": 0, "magnetic_order": "antiferromagnetic", "kind_of_order_is_decided_in_this_method": false}, "notes_on_the_results": {"notes": ["With 2% less and more volume (steps of 0.02 in ln V), and the shape and atoms relaxed, in the same magnetic order, the pressure changes by +1.03 and −0.79 GPa, which is a bulk modulus of 45.5 GPa. Each 1% of volume changes a by 0.18% and c by 0.65%.", "The integral of the spin density's size, which is 0.13 μB per atom, changes by −9.60% when squeezed and by +8.43% when stretched, so d ln m/d ln V is 4.51.", "The remaining notes are on the crystal's structure and ground state.", "The magnetic order is undecided, since the lowest states are too close to rank with confidence. Only some starts reach its moments, and DFT often gives such a metal moments that the real one lacks, so this one's may not be real."]}, "run_times": {"this_property": ["r²SCAN+rVV10 relaxation in a fixed cell, 7 runs (8 atoms, 675 k-points, spin-polarised): from 26 s to 61 s (both of those: 4 steps) on 16 vCPUs, summing to 5.1 min."]}}